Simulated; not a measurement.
{"formula": "TiPt3", "space_group": "P6_3/mmc", "property": "electric field gradients and quadrupole couplings", "method": {"name": "r²SCAN", "program": "dft", "known_error": "These runs use's own PAW data, which differ from the ground state's."}, "notes": ["The gradients are for atoms at rest. Vzz is the tensor's principal value of largest size. A coupling is the size of eQVzz/h, for the isotope's tabulated quadrupole moment Q (Stone, IAEA, INDC(NDS)-0833, 2021).", "Spin–orbit coupling is left out, which can move the gradients at and beside Pt. In our tests it moved some heavy elements' by next to nothing, and Bi's in Bi₂Se₃ by over half.", "We haven't compared a gradient at Pt with measurement, so the known error doesn't cover it.", "The remaining notes are on the crystal's structure and ground state.", "A crystal with this formula and space group has been made, but this one began from another, predicted structure, and needn't have the same arrangement of atoms."], "caution": "Some of these results are doubtful; see the notes after them.", "structure": {"cell": {"a": 5.568, "c": 4.489}, "sites": [["Ti", "2c", "1/3", "2/3", 0.25], ["Pt", "6h", 0.8327, 0.6654, 0.25]], "relaxed_in": "r²SCAN", "starting_structure": "a calculated one from the Materials Project"}, "values": {"sites": {"Ti": {"Vzz_1e21_V_per_m2": -1.67, "asymmetry": 0.0, "isotope": "49Ti", "quadrupole_coupling_size_MHz": 9.97, "highest_NQR_line_MHz": 2.14}, "Pt": {"Vzz_1e21_V_per_m2": 9.16, "asymmetry": 0.36, "Vzz_axis": "at right angles to c (towards a neighbouring Ti)"}}}, "ground_state": {"method": "r²SCAN", "program": "dft", "energy_above_hull_meV_per_atom": 14, "magnetic_order": "none"}, "notes_on_the_results": {"notes": ["By Löwdin's projections in the DFT code, Pt's d orbitals hold 8.97 electrons, and dxy + dx²−y² − (dxz + dyz)/2 − dz² is −0.01, with z along the axis of Vzz. These counts move charge from anions to cations, so they compare only between sites with like neighbours, and to about 0.03 electron. A positive imbalance makes Vzz more positive, but uneven p orbitals, which aren't counted, often outweigh it.", "The gradient at Pt is what is left of large parts that cancel.", "At Ti, a coarser mesh of k-points may change the gradient by up to a quarter, or by 0.04 × 10²¹ V/m² where it is small.", "The remaining notes are on the crystal's structure and ground state.", "The crystal lies 14 meV per atom above another structure of this formula, one from the Materials Project in space group P-3m1."]}, "run_times": {"this_property": ["r²SCAN single point with electric field gradients (8 atoms, 4,050 k-points): 75 s on 4 vCPUs (Intel Xeon).", "r²SCAN single point with electric field gradients on a coarser k-mesh as a check (8 atoms, 2,016 k-points): 55 s on 4 vCPUs (Intel Xeon).", "r²SCAN single point (8 atoms, 891 k-points): 16 s on 4 vCPUs (Intel Xeon).", "Together these used 9.7 vCPU-minutes."]}}